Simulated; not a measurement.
{"formula": "Na3Ce2MnSe6", "space_group": "C2/m", "property": "relaxed structure and formation energy", "method": {"name": "r²SCAN+rVV10", "program": "dft", "known_error": "On compounds with a large volume per atom in our tests, it missed measured formation enthalpies by 0.06 eV per atom and volumes by 1.7% on average. Its competing phases and elements may have used any of our builds. Put on one zero, their energies agreed within 0.13 meV per atom in nine of ten, but about one magnetic run in fifty ended in another state."}, "notes": ["A learned potential took the relaxation's first steps, and DFT finished it. No distortion of lower symmetry was looked for, except any that an order of spins or orbitals brings, so the crystal may be unstable against one.", "The hull is built from a list of measured and predicted phases of these elements, in the same method. Most of those were relaxed by a learned potential and then loosely by DFT, which in a few left the potential's cell as it was.", "In our tests the cohesive energies of 22 transition metals missed by 0.4 eV per atom on average, and a compound carries its elements' errors in proportion.", "The states at the Fermi level are averaged over about 0.1 eV.", "A label such as Na1 counts that element's sites, in the structure's order.", "The formation energy is relative to bcc Na, fcc Ce, antiferromagnetic δ-Mn (lower in r²SCAN+rVV10 than its usual form) and trigonal Se.", "Our list of phases has no other structure of this formula, so none was compared.", "r²SCAN leaves the 4f electron of trivalent Ce at the Fermi level, which can make an insulator a metal. A partly filled 4f shell has several states in r²SCAN, and a calculation can end in one that is up to 0.1 eV per atom above the lowest.", "Without a U, r²SCAN+rVV10 can turn an insulating sulfide or selenide with moments into a metal, as r²SCAN did GaV₄S₈ in our tests, though most such metals had no gap in HSE06 either.", "r²SCAN+rVV10 can give a metal moments that are too large, or that the real one lacks, and can choose the wrong order.", "The moment on Ce is the spin alone, without the orbital moment, which opposes the spin and is usually larger."], "caution": "Some of these results are doubtful; see the notes after them.", "structure": {"cell": {"a": 7.149, "b": 12.373, "c": 7.247, "beta": 109.27}, "sites": [["Na", "2a", 0, 0, 0], ["Na", "4g", 0, 0.3326, 0], ["Ce", "4h", 0, 0.1668, 0.5], ["Mn", "2d", 0, 0.5, 0.5], ["Se", "4i", 0.2559, 0, 0.7308], ["Se", "8j", 0.2378, 0.3392, 0.7314]], "relaxed_in": "r²SCAN+rVV10", "before_relaxation": {"source": "a calculated one from the Alexandria database", "space_group": "C2/m", "cell": {"a": 7.183, "b": 12.45, "c": 7.358, "beta": 109.02}, "sites": [["Na", "2a", 0, 0, 0], ["Na", "4g", 0, 0.3326, 0], ["Ce", "4h", 0, 0.1666, 0.5], ["Mn", "2d", 0, 0.5, 0.5], ["Se", "4i", 0.2561, 0, 0.7265], ["Se", "8j", 0.236, 0.3399, 0.7279]]}}, "values": {"formation_energy_eV_per_atom": -1.623, "energy_above_hull_meV_per_atom": 16, "cohesive_energy_eV_per_atom": 4.27, "band_gap_eV": 0.0, "states_at_fermi_level_per_eV_per_atom": 0.93, "unenhanced_sommerfeld_coefficient_mJ_per_K2_per_mol_of_atoms": 2.19, "density_g_per_cm3": 4.82, "volume_Å3_per_atom": 25.21, "magnetic_order": "antiferromagnetic", "kind_of_order_is_decided_in_this_method": false, "net_moment_μB_per_formula_unit": 0.0, "dimensions_of_bonding": 3, "is_polar": false, "nearest_neighbours_Å": {"Mn–Se": 2.79, "Ce–Se": 2.89, "Na–Se": 2.98}, "neighbours": {"Na1": "6 Se (4 at 2.98 and 2 at 3.08 Å) [NaSe₆ octahedron, angles 84 to 96°]", "Na2": "6 Se (4 at 2.98 and 2 at 3.07 Å) [NaSe₆ octahedron, angles 84 to 94°]", "Ce": "6 Se (2 at 2.89 and 4 at 2.90 Å) [CeSe₆ octahedron, angles 85 to 93°]", "Mn": "6 Se at 2.79 Å [MnSe₆ octahedron]", "Se1": "1 Mn at 2.79 Å, 2 Ce at 2.90 Å and 3 Na (2 at 2.98 and 1 at 3.08 Å)", "Se2": "1 Mn at 2.79 Å, 2 Ce at 2.89 and 2.90 Å and 3 Na (2 at 2.98 and 1 at 3.07 Å)"}, "lowest_mixture_of_other_formulas": [{"formula": "NaCeSe2", "space_group": "R-3m", "share_of_atoms": 0.5, "formation_energy_eV_per_atom": -1.948, "structure_is_from": "the Materials Project"}, {"formula": "Na2CeSe3", "space_group": "C2/m", "share_of_atoms": 0.25, "formation_energy_eV_per_atom": -1.663, "structure_is_from": "Alexandria"}, {"formula": "NaMn2Se3", "space_group": "P-3m1", "share_of_atoms": 0.25, "formation_energy_eV_per_atom": -0.994, "structure_is_by_analogy": true}], "energy_above_that_mixture_meV_per_atom": 16}, "notes_on_the_results": {"notes": ["Through its 6 Se, each Na shares edges with 6 Na, 4 Ce and 2 Mn, and corners with 4 Ce and 2 Mn. Through its 6 Se, Ce shares edges with 6 Na, 3 Ce and 3 Mn, and corners with 6 Na. Through its 6 Se, Mn shares edges with 6 Na and 6 Ce, and corners with 6 Na.", "The magnetic order is undecided, since the lowest states are too close to rank with confidence.", "Any gap is under 0.05 eV. Its Fermi level lies less than 0.1 eV above a gap of about 0.4 eV, with 2 electrons between them for every 24 atoms, and less than 0.1 eV below a gap of about 0.7 eV, with 2 holes between them for every 24 atoms."]}, "run_times": {"relaxation_and_ground_state": ["The learned potential PET-OMat, first guess at the structure, which DFT may not use (12 atoms): 9 s on 4 vCPUs (Intel Xeon).", "r²SCAN+rVV10 single point (12 atoms, 36 k-points, spin-polarised): 34 s on 4 vCPUs (Intel Xeon).", "r²SCAN+rVV10 single point, 14 runs (spin-polarised): from 14 s (12 atoms, 192 k-points, light settings) to 2.2 min (24 atoms, 144 k-points) on 16 vCPUs, summing to 11 min.", "r²SCAN+rVV10 relaxation (12 atoms, 135 k-points, spin-polarised, 5 steps): 24 s on 16 vCPUs (AMD EPYC).", "r²SCAN+rVV10 single point, 5 runs (spin-polarised): from 55 s (24 atoms, 90 k-points, light settings) to 5.7 min (12 atoms, 288 k-points) on 16 vCPUs (Intel Xeon), summing to 11 min.", "r²SCAN+rVV10 single point with band energies (24 atoms, 144 k-points, bands at 197 k-points, spin-polarised): 6.5 min on 16 vCPUs (Intel Xeon).", "Together these used 7.8 vCPU-hours."]}}